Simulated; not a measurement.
{"formula": "La4Bi2N2S", "space_group": "C2/m", "property": "band gap", "method": {"name": "HSE06, without phonons or spin–orbit coupling, but for the values that name the coupling", "program": "dft", "known_error": "In our tests HSE06 closed several narrow gaps, of up to 0.3 eV, and an optical one of 0.75 eV. A zero can also be false where the real crystal has a lower symmetry."}, "notes": ["The calculation keeps the crystal's symmetry, so it could miss a gap that needs orbitals or charges to order, or atoms to pair."], "values": {"band_gap_eV": 0.0, "band_gap_with_spin_orbit_eV": 0.0}, "structure": {"cell": {"a": 15.075, "b": 4.334, "c": 8.148, "beta": 110.57}, "sites": [["La", "4i", 0.2129, 0, 0.1447], ["La", "4i", 0.4736, 0, 0.2172], ["Bi", "4i", 0.1114, 0, 0.5362], ["N", "4i", 0.3272, 0, 0.0102], ["S", "2a", 0, 0, 0]], "relaxed_in": "r²SCAN+rVV10", "starting_structure": "a calculated one from the Alexandria database"}, "ground_state": {"method": "r²SCAN+rVV10", "program": "dft", "energy_above_hull_meV_per_atom": 25, "band_gap_eV": 0.0, "band_gap_with_spin_orbit_eV": 0.0, "magnetic_order": "none"}, "notes_on_the_results": {"notes": ["The valence and conduction bands overlap, by at least 0.68 eV.", "When HSE06 is made self-consistent with spin–orbit coupling, any gap is still under 0.05 eV."]}, "run_times": {"this_property": ["HSE06 single point with band energies (9 atoms, 72 k-points, bands at 8 k-points): 27 s on 16 vCPUs (AMD EPYC).", "HSE06+SOC single point with band energies (9 atoms, 72 k-points, bands at 3 k-points): 2.5 min on 32 vCPUs (AMD EPYC).", "Together these used 88 vCPU-minutes."]}}